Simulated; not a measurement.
{"formula": "Ag6InSb", "space_group": "P4/mmm", "property": "orbital make-up of the electronic states", "method": {"name": "r²SCAN, with Löwdin's projections of the states", "program": "our DFT code", "known_error": "In our tests on 61 crystals, our DFT code and VASP agreed within 0.05 eV on a centre and 1 point on a share nine times in ten, but another choice of orbitals often changes a share by 10 to 60% of itself, and typically moves a centre by 0.1 eV, or by 0.3 for an early metal's d and 0.7 for a metal's p."}, "notes": ["Our DFT code projects the states on free atoms' orbitals, made orthogonal by Löwdin's method, and our own script averages over energy, so counts and shares are approximate.", "A shell's centre is the mean energy of the middle 80% of its filled states, over all its element's atoms, and its marks are the means around their 10% and 90% points. Its count includes its share of the bonds, so a formally empty shell has one too.", "Energies are from the Fermi level, and states are counted down to −12 eV, or −17 for In 5s, In 5p, Sb 5s and Sb 5p. A shell may have gaps between its marks, so its centre is a mean and needn't be a level. Weight in a distant band can pull a mark far out, and the centre too.", "Densities of states are of both spins, and are converged to about 5%, except beside narrow peaks and in dips. Those at the Fermi level are averaged over about 0.1 eV, so beside a steep edge they take in its tail.", "The rest of the states lies in shells that aren't named, such as most elements' outer s, or in no orbital, as between the atoms. Most metals' empty p shells aren't projected on, so their neighbours' counts and shares take in part of that weight.", "These states are calculated without spin–orbit coupling, which would split In 5p and Sb 5p."], "structure": {"cell": {"a": 4.197, "c": 8.561}, "sites": [["Ag", "1a", 0, 0, 0], ["Ag", "1b", 0, 0, 0.5], ["Ag", "4i", 0, 0.5, 0.2442], ["In", "1c", 0.5, 0.5, 0], ["Sb", "1d", 0.5, 0.5, 0.5]], "relaxed_in": "r²SCAN", "starting_structure": "a calculated one from the Alexandria database"}, "values": {"filled_shells": {"Ag 4d": {"electrons_per_atom": 9.8, "centre_eV": -4.99, "lower_mark_eV": -6.1, "upper_mark_eV": -3.8}, "In 5s": {"electrons_per_atom": 1.4, "centre_eV": -5.93, "lower_mark_eV": -8.2, "upper_mark_eV": -1.2}, "In 5p": {"electrons_per_atom": 2.5, "centre_eV": -3.39, "lower_mark_eV": -6.4, "upper_mark_eV": -0.5}, "Sb 5s": {"electrons_per_atom": 1.8, "centre_eV": -9.4, "lower_mark_eV": -10.9, "upper_mark_eV": -2.8}, "Sb 5p": {"electrons_per_atom": 3.9, "centre_eV": -3.37, "lower_mark_eV": -6.4, "upper_mark_eV": -0.6}}, "states_at_the_fermi_level_per_eV_per_atom": 0.25, "mean_states_per_eV_per_atom_in_ranges_from_the_fermi_level": {"−1.5 to 0 eV": 0.33, "−0.3 to 0 eV": 0.29, "0 to 0.3 eV": 0.24, "0 to 1.5 eV": 0.25}, "shares_at_the_fermi_level_percent": {"Sb 5p": 25, "In 5p": 24, "Ag 4d": 13, "In 5s": 6, "Sb 5s": 2, "the rest": 30}, "states_at_the_fermi_level_per_eV_per_atom_of_its_element": {"Ag 4d": 0.045, "In 5s": 0.12, "In 5p": 0.48, "Sb 5s": 0.049, "Sb 5p": 0.51}}, "ground_state": {"method": "r²SCAN", "program": "our DFT code", "energy_above_hull_meV_per_atom": 64, "magnetic_order": "none"}, "notes_on_the_results": {"notes": ["Within 1.5 eV of the Fermi level the density of states, per eV and atom and averaged over about 0.1 eV, is highest (0.37) at −1.30 eV. Within 1.5 eV of the Fermi level it is lowest (0.23) at +0.30 eV."]}, "run_times": {"this_property": ["Our DFT code, r²SCAN single point with density of states (8 atoms, 324 k-points, 2,048-point k-mesh for the density of states): 25 s on 16 vCPUs (Intel Xeon)."]}}